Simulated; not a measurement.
{"formula": "Ba5V3O12F", "space_group": "P6_3/m", "property": "point defect", "of": {"defect": "O vacancy", "site": ["O", "12i", 0.0918, 0.3466, 0.5765]}, "method": {"name": "HSE06 supercell at one k-point, with the atoms held where r²SCAN left them after a search in PBEsol, and corrected for its size", "program": "VASP 6.6.1, with our DFT code for the band gap and the permittivities, and pydefect 0.10.1 for the correction", "known_error": "Seven anion vacancies' levels were 0.5 eV from measured ones on average."}, "notes": ["The remaining notes are on the crystal's structure and ground state.", "In our tests on thirteen oxides of pentavalent V, the gap in r²SCAN was from 13% narrower than the measured one to 30% wider, and more often wider."], "caution": "Some of these results are doubtful; see the notes after them.", "structure": {"cell": {"a": 10.448, "c": 7.871}, "sites": [["Ba", "4f", "1/3", "2/3", 0.0006], ["Ba", "6h", 0.0151, 0.2552, 0.25], ["V", "6h", 0.4015, 0.3677, 0.25], ["O", "6h", 0.1549, 0.6739, 0.25], ["O", "6h", 0.5339, 0.1249, 0.25], ["O", "12i", 0.0918, 0.3466, 0.5765], ["F", "2a", 0, 0, 0.25]], "relaxed_in": "r²SCAN", "starting_structure": "a calculated one from the Materials Cloud three-dimensional crystals database, as copied in the data set Massive Atomic Diversity"}, "values": {"stable_charges": null, "transition_levels": null}, "ground_state": {"method": "r²SCAN", "program": "our DFT code", "energy_above_hull_meV_per_atom": 0, "magnetic_order": "none"}, "notes_on_the_results": {"notes": ["Charges from +2 to −2 were calculated, in a supercell of 84 atoms whose images lie 10.4 Å apart. There, at one mean-value k-point, away from Γ, VASP relaxed eleven defect structures with PBEsol, and then, with r²SCAN, the best at each charge that the defect held. A relaxation stops, often at its first step in the second functional, once it is predicted to gain under 4 meV more in the first or 8 meV in the second, and that gain is counted. One that runs out of steps may have up to 50 meV left. The size correction (after Kumagai and Oba) uses a static permittivity of 10.0 to 10.6 by axis. Of three sites it is on the one that is lowest at a charge of +2, by 1.88 and 1.92 eV in PBEsol. Its other charges were started only there, and on another site its levels may differ.", "VASP then ran HSE06 on four of the defect's structures and on the perfect cell, with the atoms held. Those are the states that were stable in r²SCAN or might become so, and the hybrid hasn't tested any other charge. The valence-band top is the perfect cell's highest level, moved by r²SCAN's step from its k-point to the true top, and the gap of 5.7 eV is HSE06's by our DFT code.", "Its levels in HSE06 aren't settled, since not every run finished soundly.", "Counting from the valence-band top, the study from r²SCAN's energies, in the same gap, has (+2/+1) at 2.84 eV; (+1/0) at 3.48 eV.", "These further numbers aren't settled. By HSE06's own states, at +2, +1 and 0, (+2/+1) lies 2.64 eV above the valence-band top, and (+1/0) lies 2.21 eV below the conduction-band bottom."]}, "run_times": {"this_property": ["Our DFT code, r²SCAN single point (42 atoms, 3×3×3 k-mesh): 34 s on 4 vCPUs (Intel Xeon).", "Our DFT code, HSE06 single point with band energies (42 atoms, 12 k-points, bands at 2 k-points): 5.6 min on 16 vCPUs (Intel Xeon).", "Our DFT code, r²SCAN single point with band energies (42 atoms, 36 k-points, bands at 4 k-points): 8 s on 16 vCPUs (AMD EPYC).", "Our DFT code, r²SCAN DFPT Γ-point phonons, permittivity and Born charges with their ground state (42 atoms, 3×3×3 k-mesh, further k-points of its own for the field's response): 3.0 min on 16 vCPUs (AMD EPYC).", "pydefect, finite-size charge corrections, 14 runs: 2 to 5 s each on 4 vCPUs, summing to 46 s.", "Its runs, timed or not, include those on the perfect crystal, and the semilocal search for the defect's structures."]}}